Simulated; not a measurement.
{"formula": "BaMn2Sb2", "space_group": "I4/mmm", "property": "magnetocrystalline anisotropy and orbital moments", "method": {"name": "r²SCAN with spin–orbit coupling, in the projected form, by second variation", "program": "dft", "known_error": "On insulators with first-row d³ or high-spin d⁵ ions in our tests, it missed the measured anisotropy by up to 0.35 meV per magnetic atom. On eight of those in the DFT code, second variation missed by up to 0.13 meV, which was half of that crystal's measured value, and gave the wrong sign for one with a tiny anisotropy. r²SCAN has no unique form for spins that can tilt. On 60 random magnets with small cells, in the DFT code but with older PAW data and coarser k-meshes, the spin–orbit part in its multicollinear form, which we trust less, differed from the projected form's by a median of 21%, and had the other sign for 6. In the projected form, second variation came within 10% of self-consistent runs for 56 of the 58 of those that had both."}, "notes": ["In the calculated order, spins are opposed in all of the Mn–Mn pairs at 3.11 Å and in none at 4.40 Å. The real crystal's pattern can be another.", "The anisotropy is for 0 K, and includes the dipolar energy. We haven't tested the orbital moments against measurements.", "The remaining notes are on the crystal's structure and ground state.", "Without a U, the gap in r²SCAN+rVV10 of a compound with moments on an open d shell can be several times too narrow.", "r²SCAN+rVV10 can choose the wrong magnetic order, or give one to a crystal that really has none."], "caution": "Some of these results are doubtful; see the notes after them.", "values": {"anisotropy_constant_MJ_per_m3": 0.61, "anisotropy_energy_meV_per_magnetic_atom": 0.26, "easy_axis": "c", "direction_is_clear_of_the_known_error": false, "orbital_moments_μB": {"spins along c": {"Mn": 0.032}, "spins along a": {"Mn": 0.025}}}, "structure": {"cell": {"a": 4.396, "c": 14.269}, "sites": [["Ba", "2a", 0, 0, 0], ["Mn", "4d", 0, 0.5, 0.25], ["Sb", "4e", 0, 0, 0.3643]], "relaxed_in": "r²SCAN+rVV10", "starting_structure": "a calculated one from the Materials Project"}, "measured": ["The measured direction of the moments is along c, at 6 K, by neutron diffraction, on a single crystal (Zhang et al., arXiv:1901.01320, 2019).", "A measured direction is that of the real order, which may not be the calculated one, and can change with temperature."], "ground_state": {"method": "r²SCAN+rVV10", "program": "dft", "energy_above_hull_meV_per_atom": 0, "magnetic_order": "antiferromagnetic"}, "notes_on_the_results": {"notes": ["Spin–orbit coupling is added to the collinear state by second variation. In r²SCAN the spin moments within atomic spheres are Mn ±4.13 μB. Without spin–orbit coupling, and on a rough k-mesh, the gap is about 0.5 eV.", "The easy axis comes out as c. Spins at right angles to it, along a, cost 0.262 meV per magnetic atom more, so K = 0.61 MJ/m³, to within about 0.06 from the k-points and their smearing. In our tests on insulators semilocal functionals have missed by as much as this K, so which direction is easiest is in some doubt.", "In meV per magnetic atom, the energy along a less that along c is made of +0.199 from spin–orbit coupling in second variation and +0.063 from the dipolar fields between the atoms (without a sample's shape). Half the change in each element's spin–orbit energy is Ba −0.025, Mn +0.082, Sb +0.135. That splits what two elements cause together equally between them, and would add up to the first part if second order were exact.", "Orbital moments are means over a site's atoms, projected on orthogonalised (Löwdin) atomic orbitals, in second variation, and positive where parallel to the atom's spin.", "The dipolar part is summed over the spin density of the run without spin–orbit coupling. It leaves out each atom's field on itself, taking an atom to be all the points that lie nearest to it.", "In its projected form, r²SCAN sees the spin density only along the direction that is being tested, so a tilt of the spins away from that direction has no exchange field.", "The finest k-mesh has 1,176 points, with a smearing of 0.05 eV. The directions are compared by their free energies at that smearing. The PAW data and the cutoff, of 528 eV, are the defaults of the DFT code."]}, "run_times": {"this_property": ["r²SCAN single point (5 atoms, 147 k-points, spin-polarised): 20 s on 4 vCPUs (Intel Xeon).", "NumPy and SciPy, dipolar sum over the spin density: 6 s on 4 vCPUs (Intel Xeon).", "r²SCAN single point with force-theorem magnetic anisotropy, continued from the converged state (5 atoms, 147 k-points, 1,176-point k-mesh for the non-self-consistent bands, spin-polarised): 2.5 min on 4 vCPUs (Intel Xeon).", "Together these used 12 vCPU-minutes."]}}